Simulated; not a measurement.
{"formula": "BaZrS3", "space_group": "C2/m", "property": "refractive index and optical absorption", "method": {"name": "r²SCAN+rVV10 by independent particles, moved to HSE06's gap, without excitons, local fields, phonons or spin–orbit coupling", "program": "dft", "known_error": "In our tests on 54 crystals with direct gaps over 1.2 eV, it missed the refractive index measured below the gap by 3% on average, while Abbe numbers were about a quarter too high, and absorption near the edge was often only half the measured."}, "caution": "Some of these results are doubtful; see the notes after them.", "values": {"refractive_index_at_long_wavelengths": 2.79, "electronic_permittivity": 7.79, "refractive_index_at_589_nm": 2.63, "refractive_index_at_589_nm_by_polarisation": {"perpendicular to the ab plane": 2.73, "along b": 2.51, "along a": 2.62}, "birefringence_at_long_wavelengths": 0.32, "birefringence_at_589_nm": 0.223, "abbe_number": null, "onset_of_direct_absorption_at_1_per_μm_eV": 0.94, "onset_above_band_gap_eV": 0.04, "onset_of_direct_absorption_at_10_per_μm_eV": 1.85, "direct_absorption_at_589_nm_per_μm": 19, "efficiency_of_an_ideal_solar_cell_0.5_μm_thick_by_direct_absorption_percent": 28.3}, "structure": {"cell": {"a": 11.947, "b": 6.866, "c": 6.343, "beta": 100.54}, "sites": [["Ba", "4i", 0.3347, 0, 0.2664], ["Zr", "2a", 0, 0, 0], ["Zr", "2c", 0, 0, 0.5], ["S", "4i", 0.1711, 0, 0.8108], ["S", "8j", 0.0863, 0.2527, 0.2817]], "relaxed_in": "r²SCAN+rVV10", "starting_structure": "a calculated one from the Alexandria database"}, "ground_state": {"method": "r²SCAN+rVV10", "program": "dft", "energy_above_hull_meV_per_atom": 65, "magnetic_order": "none"}, "notes_on_the_results": {"notes": ["Every transition is moved up by 0.46 eV, which makes the least direct gap 0.91 eV, as in HSE06. That is also its band gap, to within 0.02 eV.", "The transition across r²SCAN+rVV10's least direct gap, at Γ, is weak: its Kane energy 2|p|²/m is 0.67 eV, as a mean over polarisations. The first transition at that point whose mean Kane energy is 1 eV or more lies 2.07 eV higher.", "Some polarisation reaches 1 per μm at 0.91 eV, and at 1.48 eV all of them do, a spread of 0.57 eV. The first polarisation lies along b and the last at 38° from a, 90° apart.", "Up to 8 eV, the mean ε₂, smoothed by 0.1 eV, has peaks of 4.7 at 2.0 eV, 6.1 at 3.5 eV and 8.9 at 5.6 eV.", "Light of 589 nm lies above the direct gap, so the index there is the real part of a complex one, which we haven't tested and which can change fast with the wavelength. The mean index doesn't rise from 656 nm to 486, where it is 2.94 and 2.59, so it has no Abbe number.", "The mean indices, the absorption, its onsets and the efficiency are from n and k averaged over the three principal polarisations, whose permittivities are the eigenvalues of the complex tensor. The electronic permittivity is the mean of those eigenvalues in the static limit, and so needn't be the mean index squared. At 589 nm the three polarisations have indices of 2.51, 2.54 and 2.85, and coefficients 4πk/λ of 5.4, 5.7 and 47 per μm. The principal polarisations aren't all linear here, so their indices differ from those of linear ones, which give the birefringence. The onsets that are given for single polarisations are for linear ones, which needn't be these. Where the polarisations differ much, a real film or powder can be far from their mean, depending on its grains' size and orientation.", "Sunlight (AM1.5G) offers 52.1 mA/cm² above the band gap of 0.90 eV, of which a film 500 nm thick on a mirror, with no reflection at its front, absorbs 50.5. With only the radiative loss of a perfect absorber with that gap, a film's efficiency would be 28.3%. That is as uncertain as the absorption near the edge.", "The shift exceeds the gap that it corrects, so the strength of the absorption near the edge is uncertain.", "The onsets share the error of HSE06's gap. In our tests on 27 semiconductors to which it gave under 1 eV, HSE06 missed the measured gap by 0.2 eV on average.", "The remaining notes are on the crystal's structure and ground state.", "The crystal lies 65 meV per atom above another structure of this formula, one from the Materials Project in space group Pnma.", "In r²SCAN+rVV10, a gap as narrow as this crystal's is often half the real one, or less."]}, "run_times": {"this_property": ["HSE06 single point with band energies (10 atoms, 64 k-points, bands at 1 k-point): 9 s on 16 vCPUs (AMD EPYC).", "r²SCAN+rVV10 single point with independent-particle optics (10 atoms, 135 k-points, 107 bands, k·p interpolation between the k-points): 72 s on 4 vCPUs (AMD EPYC).", "r²SCAN+rVV10 single point with independent-particle optics (10 atoms, 135 k-points, 1 k-point for the optics, 34 empty bands): 33 s on 4 vCPUs (AMD EPYC).", "Together these used 9.4 vCPU-minutes."]}}